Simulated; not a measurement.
{"material": "amorphous Si₈₆Mg₁₄ oxynitride with 25% N", "nominal_atomic_percent": {"Mg": 5.28, "N": 15.58, "O": 46.73, "Si": 32.41}, "how_its_cells_were_made": "The learned potential PET-MAD-S 1.6 cooled 6 melts of about 102 atoms (starting temperature 3700 to 4200 K) at 82 to 92 K/ps, with its pressure corrected to DFT's, to 45% of their starting temperature, and then to 300 K in a few ps. VASP, in r²SCAN+rVV10 without spin, then relaxed each glass's atoms and volume at 0 K. Springs kept the hot anions from pairing. So fast a quench leaves more disorder than a real glass has, and the composition may really crystallise or unmix.", "cell": "Number 3 of 6. One cell's values scatter about the glass's.", "atoms_in_the_cell": {"Mg": 5, "N": 16, "O": 47, "Si": 33}, "structure": {"method": "A learned potential's quench, last relaxed in r²SCAN+rVV10 by our DFT code.", "cubic_cell_side_angstrom": 11.058, "positions_angstrom": {"Mg": [[10.5, 5.33, 1.73], [5.31, 7.92, 6.61], [10.13, 2.96, 4.33], [4.8, 10.81, 0.89], [8.25, 4.53, 6.84]], "N": [[10.61, 3.8, 0.3], [9.06, 10.35, 7.38], [9.83, 0.13, 10.02], [8.38, 8.71, 2.57], [2.93, 9.92, 8.68], [6.31, 7.79, 4.46], [4.61, 6.02, 6.88], [10.94, 7.31, 2.28], [6.01, 3.87, 10.9], [1.88, 9.85, 5.92], [7.1, 0.16, 9.24], [5.84, 9.72, 2.22], [6.75, 5.0, 5.59], [4.4, 9.77, 4.63], [8.14, 2.17, 0.09], [11.0, 8.28, 7.25]], "O": [[4.24, 5.53, 1.3], [8.47, 4.29, 9.57], [4.77, 3.23, 6.99], [10.67, 1.21, 3.72], [7.61, 8.49, 8.5], [7.16, 10.28, 4.58], [6.76, 6.29, 9.8], [1.45, 5.24, 10.42], [3.38, 2.56, 5.02], [5.49, 1.07, 5.67], [9.4, 4.3, 3.19], [8.42, 4.84, 0.95], [3.47, 3.18, 0.77], [8.85, 8.43, 5.38], [5.6, 1.4, 0.95], [2.78, 7.32, 9.56], [7.94, 10.7, 0.76], [3.98, 4.98, 9.83], [1.04, 9.98, 10.64], [4.7, 5.58, 3.9], [9.96, 1.79, 7.8], [1.21, 3.1, 3.85], [1.42, 1.72, 1.64], [6.63, 4.43, 8.07], [6.99, 3.19, 2.35], [2.2, 5.3, 7.95], [11.06, 3.97, 8.59], [0.71, 7.45, 4.83], [6.83, 8.47, 0.09], [0.74, 0.1, 8.0], [3.23, 0.92, 7.05], [4.22, 7.74, 2.62], [1.6, 2.57, 10.12], [10.63, 10.12, 1.7], [2.59, 7.47, 6.55], [2.21, 6.24, 2.94], [2.05, 8.96, 3.34], [3.07, 0.68, 11.01], [2.35, 4.96, 5.46], [3.69, 9.36, 10.91], [6.17, 9.85, 6.88], [1.15, 2.78, 6.46], [7.19, 5.77, 3.01], [9.76, 8.59, 0.14], [2.27, 0.46, 3.75], [5.2, 8.2, 8.96], [9.84, 3.75, 6.18]], "Si": [[2.18, 10.74, 7.35], [9.02, 3.64, 10.99], [10.82, 3.06, 7.28], [7.77, 8.78, 4.19], [4.43, 4.37, 0.2], [8.16, 0.56, 10.48], [6.68, 7.87, 9.69], [5.78, 10.58, 5.41], [5.58, 4.67, 6.8], [6.63, 2.55, 0.85], [2.35, 2.1, 0.4], [3.72, 8.59, 9.43], [6.89, 4.69, 9.67], [2.61, 5.73, 9.43], [2.5, 10.39, 10.29], [9.96, 8.58, 1.82], [7.25, 9.4, 1.41], [3.81, 6.2, 2.7], [1.08, 1.48, 3.22], [7.96, 4.47, 2.48], [2.03, 3.41, 5.23], [7.44, 10.13, 8.07], [2.64, 10.07, 4.39], [0.6, 3.88, 10.1], [2.97, 5.89, 6.65], [1.2, 8.24, 6.17], [6.25, 5.98, 4.31], [10.54, 10.06, 0.04], [9.67, 8.96, 6.67], [4.23, 1.92, 6.24], [10.2, 0.27, 8.33], [1.21, 7.52, 3.29], [5.17, 8.76, 3.39]]}}, "density": {"method": "The volume that VASP's r²SCAN+rVV10 gave after the learned potential's quench.", "known_error": "It was 4% from the measured density (root mean square) in 45 oxide glasses and dense films.", "g_per_cm3": 2.49}, "thermal_conductivity": {"method": "Calculated by the harmonic theory of Allen and Feldman, in r²SCAN+rVV10 without spin, by our plane-wave PAW DFT code. That relaxed the cell's atoms again at its volume, to 0.003 eV/Å, and found its force constants by perturbation theory, at 500 eV and Γ. They were interpolated to 4×4×4 wavevectors, with the long-ranged forces of the Born charges. A mode's diffusivity sums its couplings to the others by the heat flux, and we gave that sum's delta function a Gaussian's standard deviation of 1.5 meV, which is four spacings of the lower half of the modes. The modes have Bose–Einstein statistics, and the structure is frozen at every temperature. Anharmonicity, the long free paths of sound waves, any electrons' heat and a film's interfaces are left out.", "known_error": "It usually reads low, and it failed its check on films. For about 55 bulk oxide glasses at room temperature, it gave a median 0.8 of the measured value, and 0.65 to 1.1 for eight in ten. About a quarter of those were measured as diffusivities, which we multiplied by our own heat capacities. For 19 oxide and nitride films the median was 0.8 too, but that range was 0.5 to 1.6, and it predicted the changes between one laboratory's films no better than assuming none. In–Zn and In–Ga–Zn oxides read 0.45 to 0.75, and no oxide of Hf or Zr could be checked. Other temperatures are nearly unchecked, and the cold values can be much lower still, as Si₃N₄'s was at 100 K.", "at_300_k_w_per_m_k": 1.0, "along_x_y_and_z_at_300_k_w_per_m_k": [1.04, 0.989, 0.985], "by_temperature_w_per_m_k": {"100 K": 0.452, "150 K": 0.663, "200 K": 0.813, "250 K": 0.922, "300 K": 1.0, "400 K": 1.11, "500 K": 1.18, "600 K": 1.23}}, "dielectric_response": {"method": "Perturbation theory in r²SCAN+rVV10 by our DFT code, on a shifted 2×2×2 mesh, with the ions' part from the harmonic modes at Γ. One soft mode can dominate that part in a cell.", "known_error": "These weren't themselves checked against measurements. In 356 oxide cells both constants were a median 2% above those of a method in VASP, whose static constant erred by about 25% against measured oxides. That one was 1.6 to 1.8 times too high for five of nine films with much La or Zr, and only 0.4 to 0.6 of the four highest measured constants, those of Nb₂O₅, SrTa₂O₆, LaLuO₃ and a bismuth borate.", "electronic_dielectric_constant": 2.63, "static_dielectric_constant": 6.35, "mean_born_charges_e": {"Mg": 2.04, "N": -2.05, "O": -1.74, "Si": 3.16}}, "run_times": ["r²SCAN+rVV10 relaxation, perturbation theory with a field and Allen–Feldman sums in our DFT code (101 atoms): 407 s on 16 vCPUs (AMD EPYC)."]}